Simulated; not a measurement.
{"property": "cleavage", "host": "RuTi", "host_structure": "B2", "plane": "(1 0 0)", "series": ["The cleavage of B2 RuTi", "The cleavage of B2 crystals on (1 0 0)"], "definition": "The work of separation is the energy to part the crystal at a cut, per unit area, and so is the sum of the two new faces' energies. The rigid one moves the two sides apart with no atom relaxed, and the traction is its slope with the opening. The cut is the one with the lowest relaxed work that was found in the plane's own cell, and the lowest work also counts any wider cell that was searched. Griffith's toughness is the stress intensity at which a sharp mode-I crack on this plane releases the lowest work, by anisotropic elasticity in plane strain. It is given as a range over the directions of the crack's front. It leaves out lattice trapping and plastic flow, so a ductile metal's real toughness is far higher. The z axis is the plane's normal, so a slab's upper face is (1 0 0).", "method": "r²SCAN in VASP 6.6.1 (a patched build), on 10 atoms that are 15.3 Å thick, in a cell of 3.07 × 3.07 Å, with about 12.5 Å of vacuum once they're apart. The learned potential PET-MAD ranked 1 cut of the plane's own cell, and searched the lowest for other forms, in 58 relaxations from shakes and bursts of heat. It searched 2 doubled cells and the 2×2 one likewise, for reconstructions and stepped cuts, in 1338 more. r²SCAN then relaxed the starts that are listed, and every value and structure here is DFT's. No atom was added or removed, and a reconstruction of a longer period would be missed. Proposed forms in which a layer peels off were left out, since in a metastable crystal they begin another phase. So were clean faces on which the search's heat or hard shakes had put an atom on another element's site, or sunk one metal below another, which takes diffusion. The slab's middle, with 2 of its atoms, was held as in the crystal. The rest was relaxed on 98 k-points, and the energy is on 242 k-points, with Methfessel–Paxton smearing of 0.2 eV and, where its faces differ, a dipole correction. A relaxation had that only if the slab has a gap and its two vacuum levels differ by over 1 eV. The closed cell has the same points in the plane, and its cut was opened by lengthening its third vector, with fewer points along that as it opens, which can move the curve's tail by up to 3% of the work. All values are from plane waves to 600 eV and the PAW datasets Ru_sv_GW and Ti_sv_GW. Stresses were corrected for the basis's Pulay stress. Moments, parallel on each face, were tried on any d elements among the atoms that lose bonds. A magnetic state is given if it's over 4 meV lower, so where moments are just setting in, a traction can be too high by a few per cent of the peak. PBEsol, RPBE and r²SCAN+rVV10 repeated the key energies, and the traction at r²SCAN's peak, as single points on its structures, strained to their own lattices, but for r²SCAN+rVV10, which is on r²SCAN's. The other functionals had the starting moments of r²SCAN's magnetic states, and tried no others. Bader's charges are from critic2. Neighbours are listed out to 3.24 Å, or to 1.22 times the nearest one's distance if that is more, and gaps are those on the k-mesh. There is no spin–orbit coupling, zero-point motion or temperature.", "known_errors": "The main method missed its check against published measurements, most of them taken from abstracts or at second hand: Griffith's toughness was off by 64% (1.3 MPa√m) at the median of 12 measured planes of metallic crystals, and too low in 9, as plastic flow adds to the real one, and the order was right in 60% of the pairs whose measurements differ by over 30%. The plane of lowest toughness was one that is seen to cleave most readily in 36 of 47 crystals. In a sample of planes, a finer k-mesh or a thicker slab moved the work by under 1%, but by 3% where a face reconstructs deeply. Single points in a second code, our DFT code, on the same structures gave most works within 2%, and all within about 4%. With dispersion a slab still attracts its images: twice the vacuum raised such functionals' works by up to 0.013 J/m², which is 3% of a layered crystal's. A harder search of the wider cells was then added wherever a wider form competes, except in metallic elements, but such a plane may have a still lower one. The traction is that of the cut of the lowest rigid work, and on the learned potential another cut's peak is over 10% lower in 4% of planes.", "doubts": ["Some of these results are doubtful; see the notes after them."], "rigid_work_of_separation_J_per_m2": {"r2SCAN": 6.97, "PBEsol": 7.21, "RPBE": 6.01, "r2SCAN+rVV10": 7.6}, "relaxed_work_of_separation_J_per_m2": {"r2SCAN": 6.31, "PBEsol": 6.55, "RPBE": 5.42, "r2SCAN+rVV10": 6.94}, "relaxed_work_of_separation_in_a_wider_cell_J_per_m2": {"r2SCAN": 6.03, "PBEsol": 6.31, "RPBE": 5.08, "r2SCAN+rVV10": 6.7}, "agreement_on_the_lowest_work": "The methods span 1.62 J/m², or 27% of their mean size.", "peak_traction_GPa": {"r2SCAN": 43.6, "PBEsol": 43.0, "RPBE": 37.1, "r2SCAN+rVV10": 45.4}, "agreement_on_the_traction": "The methods span 8.3 GPa, or 20% of their mean size.", "opening_at_the_peak_r2SCAN_ang": 0.6, "Griffith_toughness_r2SCAN_MPa_sqrt_m": [1.43, 1.45], "stiffness_along_the_normal_r2SCAN_GPa": 455, "cut": {"bonds_broken_in_the_cell": "4 Ru–Ti of 2.66 Å, 1 Ru–Ru of 3.07 Å, 1 Ti–Ti of 3.07 Å", "outermost_atoms": "1 Ti on the upper face and 1 Ru on the lower", "gap_between_its_atomic_planes_ang": 1.53, "bonds_broken_per_nm2": 63.8, "rigid_work_per_broken_bond_r2SCAN_eV": 0.68}, "perfect_crystal_r2SCAN": {"space_group": "Pm-3m (221)", "conventional_cell_to_which_the_indices_refer": {"a_ang": 3.066}, "atoms": [{"element": "Ru", "neighbours_ang": "8 Ti at 2.655, 6 Ru at 3.066", "bader_charge_e": -1.4}, {"element": "Ti", "neighbours_ang": "8 Ru at 2.655, 6 Ti at 3.066", "bader_charge_e": 1.4}]}, "rigid_opening_r2SCAN": {"columns": ["opening_ang", "energy_J_per_m2", "traction_GPa", "largest_moment_muB"], "rows": ["0 | 0.0 | 0.05 | –", "0.15 | 0.178 | 22.4 | –", "0.3 | 0.623 | 35.9 | –", "0.45 | 1.214 | 42.2 | –", "0.6 | 1.861 | 43.6 | –", "0.8 | 2.717 | 41.3 | –", "1.05 | 3.645 | 32.8 | –", "1.4 | 4.633 | 24.2 | –", "1.9 | 5.589 | 14.9 | 0.47", "2.6 | 6.335 | 7.3 | 0.61", "3.6 | 6.779 | 2.47 | 0.72", "apart | 6.971 | – | 0.76"]}, "starts_on_the_coarser_mesh_r2SCAN": [{"start": "the rigid cut", "work_J_per_m2": 6.37}, {"start": "a trial of moments", "work_J_per_m2": 6.31, "ended": "as the one given"}, {"start": "a shake of the best", "work_J_per_m2": 6.31}, {"start": "the potential's lowest", "cells": 2, "cut": "another, which is stepped", "work_J_per_m2": 6.03, "ended": "as the one given"}, {"start": "the potential's lowest", "cells": 4, "cut": "another, which is stepped", "work_J_per_m2": 6.1}], "relaxed_slab_r2SCAN": {"work_function_eV": {"upper_face": 3.66, "lower_face": 3.81}, "moment_muB_per_cell": 0.83, "outermost_atoms_of_the_upper_face": [{"element": "Ti", "depth_ang": 0.0, "moved_outwards_ang": -0.05, "moved_sideways_ang": 0.0, "neighbours_ang": "4 Ru at 2.591, 1 Ti at 3.015, 4 Ti at 3.066", "bader_charge_e": 1.0, "moment_muB": 0.63}, {"element": "Ru", "depth_ang": 1.42, "moved_outwards_ang": 0.06, "moved_sideways_ang": 0.0, "neighbours_ang": "4 Ti at 2.591, 4 Ti at 2.693, 4 Ru at 3.066, 1 Ru at 3.106", "bader_charge_e": -1.66, "moment_muB": -0.14}], "outermost_atoms_of_the_lower_face": [{"element": "Ru", "depth_ang": 0.0, "moved_outwards_ang": -0.21, "moved_sideways_ang": 0.0, "neighbours_ang": "4 Ti at 2.503, 1 Ru at 2.903, 4 Ru at 3.066", "bader_charge_e": -0.9, "moment_muB": 0.0}, {"element": "Ti", "depth_ang": 1.25, "moved_outwards_ang": 0.07, "moved_sideways_ang": 0.0, "neighbours_ang": "4 Ru at 2.503, 4 Ru at 2.726, 4 Ti at 3.066, 1 Ti at 3.098", "bader_charge_e": 1.4, "moment_muB": 0.0}], "structure": {"cell_ang": [[3.066, 0.0, 0.0], [0.0, 3.066, 0.0], [0.0, 0.0, 26.3]], "atoms_ang": ["Ru 0.000 0.000 6.458", "Ti -1.533 -1.533 7.709", "Ru 0.000 0.000 9.361", "Ti -1.533 -1.533 10.807", "Ru 0.000 0.000 12.382", "Ti -1.533 -1.533 13.916", "Ru 0.000 0.000 15.470", "Ti -1.533 -1.533 16.979", "Ru 0.000 0.000 18.575", "Ti -1.533 -1.533 19.993"]}}, "slab_in_the_wider_cell_r2SCAN": {"cell": "3.07 × 6.13 Å", "sort": "a stepped cut, which shares the atoms otherwise between the sides", "work_function_eV": 3.61, "outermost_atoms_of_either_face": [{"element": "Ru", "depth_ang": 0.0, "neighbours_ang": "4 Ti at 2.476, 1 Ru at 2.813, 2 Ru at 3.066", "bader_charge_e": -1.11}, {"element": "Ti", "depth_ang": 1.25, "neighbours_ang": "2 Ru at 2.476, 2 Ru at 2.648, 2 Ru at 2.671, 1 Ti at 2.978, 2 Ti at 3.066, 1 Ti at 3.081, 1 Ti at 3.154", "bader_charge_e": 1.3}], "structure": {"cell_ang": [[3.066, 0.0, 0.0], [0.0, 6.132, 0.0], [0.0, 0.0, 27.8]], "atoms_ang": ["Ru 0.000 0.000 6.522", "Ru 0.000 3.066 9.286", "Ti -1.533 -1.489 7.771", "Ti -1.533 1.489 7.771", "Ru 0.000 0.000 9.335", "Ru 0.000 3.066 12.382", "Ti -1.533 -1.544 10.852", "Ti -1.533 1.544 10.852", "Ru 0.000 0.000 12.382", "Ru 0.000 3.066 15.449", "Ti -1.533 -1.533 13.915", "Ti -1.533 1.533 13.915", "Ru 0.000 0.000 15.449", "Ru 0.000 3.066 18.496", "Ti -1.533 -1.522 16.979", "Ti -1.533 1.523 16.979", "Ru 0.000 0.000 18.545", "Ru 0.000 3.066 21.309", "Ti -1.533 -1.577 20.060", "Ti -1.533 1.577 20.060"]}}, "notes_on_the_results": {"doubts": ["From either of two starts, a single point for PBEsol's value kept under half the moments of the state that it repeats, so it may be another magnetic state's.", "r²SCAN gave the host's atoms at the faces moments of up to 0.76 μB, though the crystal isn't a magnet. It tends to overstate metals' magnetism."]}, "run_times": ["r²SCAN relaxation of the crystal, in VASP (2 atoms): 138 s on 16 vCPUs (AMD EPYC).", "a search of cuts and their faces on the learned potential PET-MAD (10 atoms): 146 s on 16 vCPUs (Intel Xeon).", "r²SCAN relaxation of a slab, in VASP, 4 runs (10 to 20 atoms): 704 to 2,801 s each on 16 vCPUs (AMD EPYC, Intel Xeon).", "r²SCAN relaxation of a slab, from a shake, in VASP (10 atoms): 1,925 s on 16 vCPUs (AMD EPYC).", "r²SCAN single point of the closed cell, in VASP (10 atoms): 427 s on 16 vCPUs (AMD EPYC).", "r²SCAN single point of a slab, in VASP, 4 runs (10 to 20 atoms): 1,323 to 13,361 s each on 16 vCPUs (AMD EPYC, Intel Xeon).", "r²SCAN single point of a partly opened cut, in VASP, 10 runs (10 atoms): 304 to 2,599 s each on 16 vCPUs (AMD EPYC, Intel Xeon).", "PBEsol relaxation of the crystal, in VASP (2 atoms): 34 s on 16 vCPUs (AMD EPYC).", "PBEsol single point of the closed cell, in VASP (10 atoms): 195 s on 16 vCPUs (AMD EPYC).", "PBEsol single point of a slab, in VASP, 7 runs (10 to 20 atoms): 634 to 6,772 s each on 16 vCPUs (AMD EPYC, Intel Xeon).", "PBEsol single point of a partly opened cut, in VASP (10 atoms): 237 s on 16 vCPUs (AMD EPYC).", "RPBE relaxation of the crystal, in VASP (2 atoms): 36 s on 16 vCPUs (AMD EPYC).", "RPBE single point of the closed cell, in VASP (10 atoms): 194 s on 16 vCPUs (AMD EPYC).", "RPBE single point of a slab, in VASP, 4 runs (10 to 20 atoms): 459 to 4,006 s each on 16 vCPUs (AMD EPYC, Intel Xeon).", "RPBE single point of a partly opened cut, in VASP (10 atoms): 240 s on 16 vCPUs (AMD EPYC).", "r²SCAN+rVV10 single point of the closed cell, in VASP (10 atoms): 421 s on 16 vCPUs (AMD EPYC).", "r²SCAN+rVV10 single point of a slab, in VASP, 4 runs (10 to 20 atoms): 683 to 4,854 s each on 16 vCPUs (AMD EPYC).", "r²SCAN+rVV10 single point of a partly opened cut, in VASP (10 atoms): 410 s on 16 vCPUs (AMD EPYC).", "a search of faces in a wider cell on the learned potential PET-MAD, 6 runs (20 to 40 atoms): 223 to 1,196 s each on 16 vCPUs (AMD EPYC, Intel Xeon).", "r²SCAN relaxation of a slab, in VASP, 2 runs (40 atoms): 3,330 to 8,295 s each on 32 vCPUs (AMD EPYC, Intel Xeon).", "r²SCAN trial of moments, in VASP (20 atoms): 2,849 s on 16 vCPUs (AMD EPYC).", "r²SCAN phonons and stiffness of the unstrained crystal, in VASP (32 atoms): 3,992 s on 32 vCPUs (AMD EPYC)."]}